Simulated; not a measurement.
{"formula": "KLiMnSe2", "space_group": "I-4m2", "property": "magnetic ground state among collinear orders", "method": {"name": "r²SCAN", "program": "dft", "known_error": "On insulators without a U in our tests, it told rightly whether a magnet has a net moment or is an antiferromagnet in 124 of 135, missed measured ordered moments by 0.4 μB on average, and gave an order to 9 of 22 that really have none. Its competing phases and elements may have used any of our builds. Put on one zero, their energies agreed within 0.13 meV per atom in nine of ten, but about one magnetic run in fifty ended in another state."}, "notes": ["The moments are spins alone, and a site's is that within a sphere whose radius is about 0.4 of its atom's shortest bond."], "caution": "Some of these results are doubtful; see the notes after them.", "values": {"magnetic_order": "antiferromagnetic", "kind_of_order_is_decided_in_this_method": true, "net_moment_μB_per_formula_unit": 0.0, "site_moments_μB": {"Mn": [4.19, -4.19]}, "list_of_orders": [{"order": "the ground state's order (spins opposed in all of the Mn–Mn pairs at 4.21 Å and half at 7.52 Å)", "energy_meV_per_magnetic_atom": -107}, {"order": "spins opposed in half of the Mn–Mn pairs at 4.21 Å and half at 7.52 Å", "energy_meV_per_magnetic_atom": -54}, {"order": "spins opposed in none of the Mn–Mn pairs at 4.21 Å and all at 7.52 Å", "energy_meV_per_magnetic_atom": -3.5}, {"order": "parallel spins", "energy_meV_per_magnetic_atom": 0}]}, "structure": {"cell": {"a": 4.188, "c": 13.765}, "sites": [["K", "2a", 0, 0, 0], ["Li", "2c", 0, 0.5, 0.25], ["Mn", "2d", 0, 0.5, 0.75], ["Se", "4e", 0, 0, 0.3547]], "relaxed_in": "r²SCAN", "starting_structure": "a calculated one, made by putting other elements into a structure from the Materials Project or the Crystallography Open Database and relaxing it with the learned potential PET-OMat"}, "ground_state": {"method": "r²SCAN", "program": "dft", "energy_above_hull_meV_per_atom": 0}, "notes_on_the_results": {"notes": ["By their coarse meshes of k-points, the list's energies can be several meV off.", "Spins are opposed in all of the Mn–Mn pairs at 4.19 Å and in none at 5.92 Å. The spins form alternating (110) layers, 3.0 Å apart.", "This is the lowest state found from four collinear starts. The list's distances and energies, per Mn, are from rougher runs with fewer k-points, on the structure relaxed from parallel spins. With the two compared states relaxed and with the full k-points, this state lies 112 meV per Mn below parallel spins.", "Without a U, the gap in r²SCAN of a compound with moments on an open d shell can be several times too narrow."]}}